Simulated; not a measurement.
{"formula": "RbGeCl3", "space_group": "P2_1/m", "property": "Bader charges", "method": {"name": "r²SCAN+rVV10, with Bader's analysis of the density", "program": "our DFT code", "known_error": "In our tests on over 100 crystals, our DFT code's and VASP's mean charges of an element differed by 0.01 e in the median, and by about 0.3 e at most, in perchlorates, where our DFT code's match a calculation with all the electrons."}, "notes": ["A Bader charge is not an oxidation state: in a salt it's usually smaller, and in an alloy it also counts how the atoms share the space.", "Our own script averages the atoms' charges, and gives any maximum of the density on a bond between two like atoms of a non-metal or metalloid to those atoms.", "The remaining notes are on the crystal's structure and ground state.", "The gap of a halide in r²SCAN+rVV10 is typically 25 to 35% too narrow, by our tests."], "values": {"mean_charges_e": {"Rb": 0.87, "Ge": 1.1, "Cl": -0.66}, "mean_basin_volumes_Å3": {"Rb": 27.2, "Ge": 21.3, "Cl": 32.9}}, "structure": {"cell": {"a": 5.759, "b": 6.874, "c": 7.743, "beta": 105.28}, "sites": [["Rb", "2e", 0.177, 0.25, 0.2901], ["Ge", "2e", 0.4235, 0.25, 0.8811], ["Cl", "2e", 0.8239, 0.25, 0.8679], ["Cl", "4f", 0.3078, 0.0022, 0.6745]], "relaxed_in": "r²SCAN+rVV10", "starting_structure": "a measured one from the Crystallography Open Database"}, "ground_state": {"method": "r²SCAN+rVV10", "program": "our DFT code", "energy_above_hull_meV_per_atom": 0, "magnetic_order": "none"}, "run_times": {"this_property": ["Our DFT code, r²SCAN+rVV10 single point with Bader charges (10 atoms, 150 k-points): 9 s on 16 vCPUs (AMD EPYC)."]}}